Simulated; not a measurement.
{"molecule": "CoCl(tmeda)", "what": "The cross section and rate for the ionisation of chloro(tetramethylethylenediamine)cobalt by electrons, with its polarisability, in the gas", "formula": "C6H16ClCoN2", "ligands": {"tmeda": "tetramethylethylenediamine"}, "about": "Each species is calculated as one molecule in vacuum, in its lowest form found. Molecules are chosen to fill series, and some have never been made.", "series": ["The ions of CoClₙ(tmeda), in the gas"], "method": {"structure": "The lowest form found of the neutral, a triplet, from starts that the learned potential OrbMol-v2 proposed. It was relaxed in ωB97X-D3(BJ), in PySCF.", "cross_section": "The binary-encounter-Bethe (BEB) model of Kim and Rudd (Phys. Rev. A 50, 3954), a formula with no fitted constant, on the binding and kinetic energies of Hartree–Fock orbitals from PySCF 2.15.1. Those are in def2-TZVP. The level with the largest share (46%) of the orbital that ωB97X-D3(BJ)'s ion lacks is moved to ωB97M-V's vertical ionisation energy, as is any that lies above that, and the others keep Hartree–Fock's energies, which are often too deep. The rates depend strongly on those levels, so they're rougher than the peak. It's the total over all the ions that a collision gives, but leaves out excitation followed by autoionisation. Orbitals of like energies are listed together. Atoms beyond Ne have that basis uncontracted, and SBKJC core potentials, after Huo and Kim (Chem. Phys. Lett. 319, 576). Ionisation from those cores is left out.", "on_G₀W₀'s_levels": "The same sum, on ωB97X-D3(BJ)'s orbitals in that basis, with their binding energies from PySCF's G₀W₀ (density-fitted, by analytic continuation), and with no level moved. Each estimates a band of the photoelectron spectrum, without spin–orbit coupling, though beyond about 20 eV a real band often breaks up into satellites. Levels that DFT puts deeper than 40 eV only keep DFT's energies, and are marked so. A level's make-up is Löwdin's, in the free atoms' orbitals. Each spin has levels of its own, which only roughly stand for the ion's multiplets.", "dipole_and_polarisability": "ωB97M-V without its VV10 term, in PySCF, with all electrons in x2c-TZVPPall and diffuse functions. The polarisability is the electronic part alone, from the dipole in small static fields."}, "checks_against_measurements": ["On 1 measured peak cross section of a transition metal's compound, BEB on Hartree–Fock's levels is off by 0.30 Å² (2.0%), but that is too few to judge. BEB on G₀W₀'s levels is off by 9.7%.", "The rates, and the cross sections away from the peak, aren't checked.", "On 23 measured first photoelectron bands of transition metals' compounds (mostly closed shells), G₀W₀ is off by a mean of 0.25 eV (2.6%) and at most 0.7 eV, which passes the limit of 5% that was set beforehand. Their deeper levels aren't checked.", "On 16 measured polarisabilities (of hydrides, halides, three metallocenes and OsO4), ωB97M-V is off by a mean of 0.31 Å³ (3.6%), which passes the limit of 6% that was set beforehand, as do its trends. It had no case like this one, so this counts as unchecked."], "doubts": ["Some of these results are doubtful; see the notes after them."], "vertical_ionisation_energy_eV": {"ωB97M-V": 5.67, "PBE0-D3(BJ)": 5.52, "r²SCAN-D4": 5.72, "B2GP-PLYP-D3(BJ)": 5.89}, "Hartree–Fock_orbitals_[binding_eV,kinetic_eV,electrons]": [[4.0, 33.3, 1, "moved to the ionisation energy"], [9.8, 35.0, 2], [9.9, 27.8, 1], [9.9, 31.1, 1], [10.4, 46.8, 1], [11.2, 33.7, 1], [11.3, 43.0, 1], [11.7, 45.1, 1], [12.2, 46.6, 1], [12.5, 44.7, 1], [13.2, 184.8, 2], [14.1, 37.3, 4], [14.6, 38.6, 2], [14.8, 31.9, 4], [15.3, 31.0, 2], [15.6, 40.7, 1], [15.7, 27.8, 1], [15.8, 99.1, 1], [15.9, 159.9, 1], [16.0, 30.3, 2], [16.1, 86.4, 1], [16.2, 121.6, 1], [16.9, 101.4, 1], [17.2, 32.5, 1], [17.2, 184.6, 1], [17.3, 163.8, 1], [17.5, 82.9, 1], [17.8, 31.8, 2], [17.9, 83.7, 1], [18.4, 89.3, 1], [18.6, 32.7, 1], [18.6, 37.6, 1], [19.3, 27.9, 2], [19.3, 44.7, 1], [19.4, 35.1, 1], [22.2, 39.1, 2], [23.6, 38.4, 2], [25.4, 38.7, 2], [26.4, 15.1, 1], [26.4, 16.9, 1], [26.7, 36.7, 4], [28.6, 38.5, 2], [34.4, 47.6, 2], [35.1, 44.9, 2], [75.4, 113.6, 3], [85.0, 116.2, 3], [119.3, 60.0, 1], [127.4, 60.8, 1], [306.9, 435.9, 12], [424.7, 601.9, 4]], "BEB_cross_section_Å²": {"8 eV": 0.575, "10 eV": 1.02, "12 eV": 2.05, "15 eV": 4.03, "20 eV": 8.74, "30 eV": 16.4, "50 eV": 23.4, "70 eV": 25.2, "100 eV": 24.9, "200 eV": 20.4, "500 eV": 12.3, "1000 eV": 7.59}, "its_peak": {"eV": 80, "Å²": 25.3}, "BEB_rate_coefficient_for_Maxwellian_electrons_m³_per_s": {"kT = 2 eV": {"with_the_methods'_highest_and_lowest_ionisation_energies": [1.4e-15, 1.7e-15]}, "kT = 3 eV": {"with_the_methods'_highest_and_lowest_ionisation_energies": [7.1e-15, 8e-15]}, "kT = 5 eV": {"with_the_methods'_highest_and_lowest_ionisation_energies": [3.6e-14, 3.8e-14]}}, "on_G₀W₀'s_levels": {"G₀W₀_levels_[binding_eV,kinetic_eV,electrons,make-up]": [[5.5, 151.3, 1, "73% Co 3d"], [5.8, 188.7, 1, "92% Co 3d"], [6.0, 185.2, 1, "89% Co 3d"], [6.7, 145.8, 1, "54% Co 3d"], [7.2, 150.0, 1, "64% Co 3d, 29% Cl 3p"], [7.4, 159.8, 1, "70% Co 3d, 28% Cl 3p"], [7.5, 191.3, 1, "89% Co 3d"], [8.1, 151.7, 1, "67% Co 3d, 31% Cl 3p"], [9.3, 28.2, 1, "94% Cl 3p"], [9.3, 36.2, 1, "88% Cl 3p"], [9.5, 56.9, 1, "64% Cl 3p"], [9.6, 95.2, 1, "48% Cl 3p, 40% Co 3d"], [9.9, 40.5, 1, "61% Cl 3p"], [10.0, 44.0, 1, "53% N 2p"], [10.0, 80.0, 1, "53% Cl 3p, 31% Co 3d"], [10.5, 83.3, 1, "37% N 2p, 29% Co 3d"], [11.1, 45.4, 1, "42% N 2p"], [11.3, 66.8, 1, "32% N 2p, 21% Co 3d"], [13.0, 37.1, 4, "55% C 2p, 29% H 1s"], [13.6, 31.3, 2, "56% C 2p, 39% H 1s"], [13.6, 37.7, 2, "52% C 2p, 25% H 1s"], [14.1, 31.4, 4, "56% C 2p, 36% H 1s"], [14.6, 31.0, 2, "57% C 2p, 33% H 1s"], [14.9, 30.0, 4, "60% C 2p, 32% H 1s"], [15.8, 32.9, 2, "48% C 2p, 27% H 1s"], [16.3, 32.2, 4, "50% C 2p, 22% H 1s"], [16.9, 32.3, 2, "54% C 2p, 25% N 2p"], [17.5, 28.6, 4, "52% C 2p, 22% H 1s"], [19.7, 38.6, 2, "32% H 1s, 29% C 2p"], [20.9, 39.1, 2, "31% H 1s, 25% C 2p"], [21.7, 15.8, 2, "92% Cl 3s"], [22.4, 39.4, 2, "39% C 2s, 27% H 1s"], [23.3, 37.8, 2, "46% C 2s, 30% H 1s"], [23.8, 37.5, 2, "46% C 2s, 30% H 1s"], [24.9, 39.5, 2, "50% C 2s, 20% H 1s"], [29.1, 48.0, 2, "44% N 2s, 24% C 2s"], [29.8, 45.7, 2, "41% N 2s, 29% C 2s"], [64.2, 113.3, 3, "100% Co 3p", "DFT's"], [67.2, 114.4, 3, "100% Co 3p", "DFT's"], [102.3, 59.7, 1, "99% Co 3s", "DFT's"], [105.1, 60.1, 1, "99% Co 3s", "DFT's"], [280.8, 435.5, 12, "99% C 1s", "DFT's"], [393.4, 601.4, 4, "100% N 1s", "DFT's"]], "BEB_cross_section_Å²": {"8 eV": 0.545, "10 eV": 1.43, "12 eV": 2.98, "15 eV": 5.73, "20 eV": 11.8, "30 eV": 21.1, "50 eV": 29.1, "70 eV": 31.1, "100 eV": 30.8, "200 eV": 25.3, "500 eV": 15.4, "1000 eV": 9.53}, "its_peak": {"eV": 79, "Å²": 31.3}, "BEB_rate_coefficient_for_Maxwellian_electrons_m³_per_s": {"kT = 2 eV": 2e-15, "kT = 3 eV": 1e-14, "kT = 5 eV": 4.9e-14, "kT = 10 eV": 2.2e-13}, "agreement": "Its first level, at 5.51 eV, is 3% below ωB97M-V's vertical ionisation energy. Its peak is 24% above that on Hartree–Fock's levels, and its rate at kT = 3 eV is 32% above theirs."}, "in_ωB97M-V": {"dipole_moment_D": 9.03, "mean_polarisability_Å³": 20.0}, "atoms_in_ωB97X-D3(BJ)_Å": "Co 0.000 0.000 0.000; Cl -1.464 -1.538 0.429; C 2.355 -1.482 1.185; N 1.750 -0.155 1.311; C 1.224 0.032 2.666; C 2.664 0.919 0.914; C 1.881 2.150 0.470; N 0.895 1.817 -0.577; C 1.553 1.569 -1.871; C -0.079 2.907 -0.723; H 1.591 -2.241 1.402; H 2.700 -1.636 0.152; H 3.213 -1.613 1.875; H 0.456 -0.730 2.856; H 0.744 1.016 2.757; H 2.027 -0.048 3.427; H 3.359 1.196 1.731; H 3.283 0.551 0.084; H 2.576 2.938 0.119; H 1.325 2.564 1.323; H 2.236 0.713 -1.799; H 2.124 2.458 -2.204; H 0.791 1.331 -2.625; H -0.606 3.060 0.229; H -0.820 2.634 -1.486; H 0.416 3.852 -1.021", "notes_on_the_results": {"doubts": ["Hartree–Fock's electronic state is only partly like DFT's, so the sum on its levels is rougher than usual.", "In ωB97M-V, CoCl(tmeda)⁺ at the neutral's structure slid away from the electronic state that it started in."]}, "run_times": ["ωB97X-D3(BJ) relaxations of a neutral species, with its vibrations, and its single points in four functionals and with spin–orbit coupling, and its ions at that structure, its Hartree–Fock orbitals and its dipole in small fields, in PySCF (26 atoms): 4,186 s on 16 vCPUs (AMD EPYC).", "a repeat of a neutral's Hartree–Fock orbitals, in PySCF (26 atoms): 54 s on 16 vCPUs (Intel Xeon).", "ωB97X-D3(BJ) single points of a neutral and its cation, with the neutral's Hartree–Fock orbitals and G0W0 levels, in PySCF (26 atoms): 781 s on 16 vCPUs (Intel Xeon)."]}